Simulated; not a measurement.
{"formula": "Eu2Pt3Sn5", "space_group": "Cmc2_1", "property": "Bader charges", "method": {"name": "r²SCAN, with Bader's analysis of the density", "program": "our DFT code", "known_error": "In our tests on over 100 crystals, our DFT code's and VASP's mean charges of an element differed by 0.01 e in the median, and by about 0.3 e at most, in perchlorates, where our DFT code's match a calculation with all the electrons."}, "notes": ["Sites are numbered by element in the order of the structure's list, and are given only where an element's atoms differ by 0.05 e or more.", "A Bader charge is not an oxidation state: in a salt it's usually smaller, and in an alloy it also counts how the atoms share the space.", "Our own script averages the atoms' charges, and gives any maximum of the density on a bond between two like atoms of a non-metal or metalloid to those atoms.", "Electrons between the atoms, as in an electride, count as an atom's unless the density has a maximum there.", "The values leave out spin–orbit coupling.", "The remaining notes are on the crystal's structure and ground state.", "r²SCAN puts Eu's filled 4f levels too high, which narrows the gap of a compound of divalent Eu or closes it, and its volume can be 5% too small.", "r²SCAN can choose the wrong magnetic order in a metal."], "caution": "The crystal's structure or ground state is in some doubt; see the notes after the results.", "values": {"mean_charges_e": {"Eu": 1.33, "Pt": -1.41, "Sn": 0.31}, "charges_of_unlike_sites_e": {"Pt1": -1.44, "Pt2": -1.35, "Pt3": -1.43, "Sn1": 0.25, "Sn2": 0.42, "Sn3": 0.21, "Sn4": 0.45, "Sn5": 0.24}, "mean_basin_volumes_Å3": {"Eu": 19.1, "Pt": 25.6, "Sn": 22.1}}, "structure": {"cell": {"a": 4.54, "b": 26.808, "c": 7.414}, "sites": [["Eu", "4a", 0, 0.0226, 0], ["Eu", "4a", 0, 0.3264, 0.019], ["Pt", "4a", 0, 0.1067, 0.7415], ["Pt", "4a", 0, 0.2786, 0.527], ["Pt", "4a", 0, 0.4484, 0.7848], ["Sn", "4a", 0, 0.0972, 0.3736], ["Sn", "4a", 0, 0.2051, 0.8146], ["Sn", "4a", 0, 0.2095, 0.2374], ["Sn", "4a", 0, 0.381, 0.4914], ["Sn", "4a", 0, 0.4516, 0.1637]], "relaxed_in": "r²SCAN", "starting_structure": "a calculated one from the Open Quantum Materials Database"}, "ground_state": {"method": "r²SCAN", "program": "our DFT code", "energy_above_hull_meV_per_atom": 0, "magnetic_order": "antiferromagnetic", "kind_of_order_is_decided_in_this_method": false}, "notes_on_the_results": {"notes": ["The remaining notes are on the crystal's structure and ground state.", "The magnetic order is undecided, since the lowest states are too close to rank with confidence.", "Spin–orbit coupling takes the ground state's density of states at the Fermi level from 0.48 to 0.70 per eV per atom. So large a change may come from a sharp peak, and is then unreliable."]}, "run_times": {"this_property": ["Our DFT code, r²SCAN single point with Bader charges (40 atoms, 144 k-points, spin-polarised): 17 min on 32 vCPUs (AMD EPYC)."]}}